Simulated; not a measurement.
{"formula": "PtZnIn", "space_group": "F-43m", "property": "Bader charges", "method": {"name": "r²SCAN, with Bader's analysis of the density", "program": "our DFT code", "known_error": "In our tests on over 100 crystals, our DFT code's and VASP's mean charges of an element differed by 0.01 e in the median, and by about 0.3 e at most, in perchlorates, where our DFT code's match a calculation with all the electrons."}, "notes": ["A Bader charge is not an oxidation state: in a salt it's usually smaller, and in an alloy it also counts how the atoms share the space.", "Our own script averages the atoms' charges, and gives any maximum of the density on a bond between two like atoms of a non-metal or metalloid to those atoms.", "Electrons between the atoms, as in an electride, count as an atom's unless the density has a maximum there.", "The values leave out spin–orbit coupling."], "structure": {"cell": {"a": 6.174}, "sites": [["Pt", "4a", 0, 0, 0], ["Zn", "4c", 0.25, 0.25, 0.25], ["In", "4d", 0.75, 0.75, 0.75]], "relaxed_in": "r²SCAN", "starting_structure": "a calculated one from the Alexandria database"}, "values": {"mean_charges_e": {"Pt": -1.24, "Zn": 0.47, "In": 0.77}, "mean_basin_volumes_Å3": {"Pt": 25.1, "Zn": 14.9, "In": 18.9}}, "ground_state": {"method": "r²SCAN", "program": "our DFT code", "energy_above_hull_meV_per_atom": 74, "magnetic_order": "none"}, "run_times": {"this_property": ["Our DFT code, r²SCAN single point with Bader charges (3 atoms, 15×15×15 k-mesh): 18 s on 4 vCPUs (Intel Xeon)."]}}